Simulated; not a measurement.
{"formula": "CuGaOS", "space_group": "P2_1/c", "property": "point defect", "of": {"defect": "N on S's site"}, "method": {"name": "HSE06 supercell at one k-point, with the atoms held where r²SCAN left them after a search in PBEsol, and corrected for its size", "program": "VASP 6.6.1, with our DFT code for the band gap and the permittivities, and pydefect 0.10.1 for the correction"}, "notes": ["Only the nearest neighbours are listed, so longer bonds may be left out.", "The remaining notes are on the crystal's structure and ground state.", "r²SCAN puts Cu's and Ag's filled d levels too high, so such a compound's gap is typically 0.6 to 1.1 eV too narrow, and can close."], "caution": "Some of these results are doubtful; see the notes after them.", "values": {"host_band_gap_eV": 1.34, "stable_charges": [0, -1], "transition_levels": [{"charges": "0/-1", "above_valence_band_eV": null, "below_conduction_band_eV": null}]}, "structure": {"cell": {"a": 8.685, "b": 5.255, "c": 5.884, "beta": 86.36}, "sites": [["Cu", "4e", 0.0231, 0.2452, 0.4938], ["Ga", "4e", 0.3911, 0.0846, 0.6725], ["O", "4e", 0.468, 0.1907, 0.3785], ["S", "4e", 0.1461, 0.5139, 0.2384]], "relaxed_in": "r²SCAN", "starting_structure": "a calculated one from the Open Quantum Materials Database"}, "ground_state": {"method": "r²SCAN", "program": "our DFT code", "energy_above_hull_meV_per_atom": 90, "magnetic_order": "none"}, "notes_on_the_results": {"notes": ["Charges from +1 to −1 were calculated, in a supercell of 64 atoms whose images lie 10.5 Å apart. There, at one mean-value k-point, away from Γ, VASP relaxed eleven defect structures with PBEsol, and then, with r²SCAN, the best at each charge that the defect held. A relaxation stops, often at its first step in the second functional, once it is predicted to gain under 4 meV more in the first or 8 meV in the second, and that gain is counted. One that runs out of steps may have up to 50 meV left. The size correction (after Kumagai and Oba) uses a static permittivity of 8.4 to 11.0 by axis, from our DFT code's perturbation theory with r²SCAN. That functional gives this crystal a direct gap of only 0.44 eV, so the permittivity is a rough one, from a coarse k-mesh that avoids the points of high symmetry.", "VASP then ran HSE06 on three of the defect's structures and on the perfect cell, with the atoms held. Those are the states that were stable in r²SCAN or might become so, and the hybrid hasn't tested any other charge. The valence-band top is the perfect cell's highest level, moved by r²SCAN's step from its k-point to the true top, and the gap of 1.3 eV is HSE06's by our DFT code.", "A carrier that is widely spread in r²SCAN isn't shown to be localised in the hybrid. In so small a cell its exchange with itself and the size correction then make its level too deep, so that isn't settled. In our tests such acceptors came out 0.15 to 0.35 eV deeper than measured.", "As the Fermi level rises through the gap, the defect's charge goes from 0 to −1. (0/−1) isn't settled, and came out 0.25 eV above the valence-band top and 1.09 eV below the conduction-band bottom. No positive state was found to be stable in the gap (though the crossing (+1/0) lies only 0.14 eV inside the valence band).", "Counting from the valence-band top, the study from r²SCAN's energies, in the same gap, has (0/−1) shallow, about 0.13 eV from the valence-band top by a hydrogen-like model.", "At a charge of −1, it has 1 Ga at 1.86 Å and 4 Cu at 1.91 to 2.04 Å, where S had 1 Ga at 2.20 Å and 4 Cu at 2.28 to 2.44 Å, and lies 0.4 Å off the site, and one Cu atom has moved 1.3 Å off its site. At a charge of 0, with one unpaired electron and 50% of the atoms' spin on two Cu and one N, it has 1 Ga at 1.88 Å and 4 Cu at 1.93 to 2.07 Å, where S had 1 Ga at 2.20 Å and 4 Cu at 2.28 to 2.44 Å, and 2 Cu atoms have moved 0.6 to 0.7 Å off their sites."], "on_the_method": {"known_error": "Only two deep acceptors' levels were checked, which were 0.06 and 0.13 eV deeper than measured."}}, "run_times": {"this_property": ["Our DFT code, r²SCAN single point (16 atoms, 36 k-points): 6 s on 4 vCPUs (AMD EPYC 9R45).", "Our DFT code, HSE06 single point (16 atoms, 75 k-points): 1.7 min on 16 vCPUs (Intel Xeon).", "Our DFT code, r²SCAN single point with band energies (16 atoms, 80 k-points, bands at 4 k-points): 20 s on 4 vCPUs (Intel Xeon).", "Our DFT code, r²SCAN DFPT permittivity and Born charges with their ground state (16 atoms, 32 k-points): 90 s on 16 vCPUs (AMD EPYC).", "Our DFT code, r²SCAN DFPT Γ-point phonons with their ground state (16 atoms, 32 k-points): 19 min on 16 vCPUs (Intel Xeon).", "pydefect, finite-size charge corrections, 11 runs: 2 to 4 s each on 4 vCPUs, summing to 35 s.", "Its runs, timed or not, include those on the perfect crystal, and the semilocal search for the defect's structures."]}}